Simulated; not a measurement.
{"formula": "MgZn3S4", "space_group": "Pm", "property": "Seebeck coefficient against doping and temperature", "of": {"carriers": "electrons"}, "method": {"name": "Boltzmann equation at a constant relaxation time, on r²SCAN's bands with spin–orbit coupling", "program": "The DFT code and BoltzTraP2 26.3.1", "known_error": "In our only tests with gaps over 1 eV in r²SCAN, on three oxides and TiCoSb, whose gaps reach 2.2 eV, it fell short of all 14 measured coefficients, typically by a third."}, "notes": ["BoltzTraP2 interpolated the bands from 175 k-points that symmetry leaves distinct, and misses further points near the edges by about 1 meV.", "Each mass is that of one parabolic band with as many electrons and the same conductivity or Seebeck coefficient.", "The values without an axis are for grains of all orientations side by side. In so low a symmetry the axes are the conductivity's principal ones, which are found anew at each doping and temperature.", "While one sign of carrier conducts, the coefficient depends on how the relaxation time changes with energy, and not on its length. The second set of values has scattering in proportion to the density of states, which in doped crystals missed measurements by more, nearly always falling short, and sometimes had the wrong sign.", "The highest power factor is sought among the dopings of 10¹⁷ to 10²¹ per cm³ that give the coefficient the carriers' own sign, and leave the Fermi level within 0.5 eV of the gap.", "Doping only moves the Fermi level in the static crystal's bands, which is crude at 10²¹ per cm³. Phonon drag and polarons are left out, and whether the crystal can be so doped or so heated isn't calculated.", "The remaining notes are on the crystal's structure and ground state.", "The gap in r²SCAN is typically 20 to 30% too narrow, by our tests."], "caution": "Some of these results are doubtful; see the notes after them.", "values": {"net_doping_per_cm3": [1e+18, 1e+19, 1e+20, 1e+21], "seebeck_coefficient_microvolt_per_K": {"300 K": [-298, -124, -33, null], "600 K": [-389, -200, -65, null], "900 K": [-443, -250, -94, null]}, "seebeck_coefficient_with_scattering_by_density_of_states_microvolt_per_K": {"300 K": [-249, -88, -14, null], "600 K": [-337, -153, -31, null], "900 K": [-388, -197, -50, null]}, "seebeck_coefficient_by_axis_microvolt_per_K": {"best conducting": {"300 K": [-299, -125, -33, null], "600 K": [-389, -200, -65, null], "900 K": [-444, -251, -95, null]}, "second": {"300 K": [-299, -124, -33, null], "600 K": [-389, -200, -65, null], "900 K": [-444, -251, -95, null]}, "third": {"300 K": [-298, -124, -32, null], "600 K": [-388, -200, -64, null], "900 K": [-442, -250, -93, null]}}, "conductivity_over_relaxation_time_1e18_per_ohm_m_s": {"300 K": [0.13, 1.2, 10, null], "600 K": [0.12, 1.2, 10, null], "900 K": [0.11, 1.1, 9.8, null]}, "conductivity_over_relaxation_time_by_axis_1e18_per_ohm_m_s": {"best conducting": {"300 K": [0.13, 1.3, 11, null], "600 K": [0.12, 1.2, 10, null], "900 K": [0.12, 1.2, 10, null]}, "second": {"300 K": [0.13, 1.2, 10, null], "600 K": [0.12, 1.2, 10, null], "900 K": [0.11, 1.1, 9.8, null]}, "third": {"300 K": [0.12, 1.2, 9.7, null], "600 K": [0.11, 1.1, 9.5, null], "900 K": [0.11, 1.1, 9.2, null]}}, "fermi_level_above_the_conduction_band_bottom_eV": {"300 K": [-0.02, 0.07, 0.32, null], "600 K": [-0.1, 0.04, 0.31, null], "900 K": [-0.21, -0.01, 0.3, null]}, "conductivity_mass_in_electron_masses": {"300 K": [0.22, 0.23, 0.28, null], "600 K": [0.24, 0.24, 0.28, null], "900 K": [0.25, 0.25, 0.29, null]}, "seebeck_mass_in_electron_masses": {"300 K": [0.22, 0.22, 0.23, null], "600 K": [0.22, 0.22, 0.24, null], "900 K": [0.23, 0.23, 0.24, null]}, "highest_power_factor_over_relaxation_time_1e10_W_per_m_K2_s": {"300 K": 1.9, "600 K": 5.2, "900 K": 9.3}, "doping_at_that_power_factor_per_cm3": {"300 K": 9e+18, "600 K": 3e+19, "900 K": 5e+19}, "seebeck_coefficient_at_that_power_factor_microvolt_per_K": {"300 K": -132, "600 K": -135, "900 K": -138}, "gap_of_these_bands_eV": 2.93}, "structure": {"cell": {"a": 6.308, "b": 3.856, "c": 6.694, "beta": 90.03}, "sites": [["Mg", "1a", 0, 0, 0], ["Zn", "1a", 0.4992, 0, 0.6632], ["Zn", "1b", 0.4993, 0.5, 0.17], ["Zn", "1b", 1, 0.5, 0.5004], ["S", "1a", 0.1276, 0, 0.6577], ["S", "1a", 0.6125, 0, 0.9988], ["S", "1b", 0.1301, 0.5, 0.1768], ["S", "1b", 0.6271, 0.5, 0.5006]], "relaxed_in": "r²SCAN", "starting_structure": "a calculated one from the Alexandria database"}, "ground_state": {"method": "r²SCAN", "program": "dft", "energy_above_hull_meV_per_atom": 19, "magnetic_order": "none"}, "notes_on_the_results": {"notes": ["The bands have a gap of 2.93 eV, against a gap of 2.94 eV without spin–orbit coupling.", "Within 0.3 eV of their bottom, the conduction bands have minima at Γ (one valley).", "A null Seebeck coefficient at one doping is where the Fermi level would lie over 0.5 eV beyond the gap, which wasn't calculated."]}, "run_times": {"this_property": ["r²SCAN+SOC single point with band energies, 3 runs (8 atoms, 54 k-points): from 10 s (bands at 47 k-points) to 17 s (bands at 78 k-points) on 16 vCPUs (AMD EPYC), summing to 39 s.", "BoltzTraP2, band interpolation and Boltzmann transport (8 atoms, 18 bands, 175 irreducible k-points): 7 s on 4 vCPUs (Intel Xeon).", "BoltzTraP2, band interpolation and search for valleys (8 atoms, 18 bands, 175 irreducible k-points): 3 s on 4 vCPUs (Intel Xeon).", "Together these used 11 vCPU-minutes."]}}